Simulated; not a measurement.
{"formula": "LaRh2Pt", "space_group": "R-3m", "property": "optical response and colour of a metal", "method": {"name": "r²SCAN", "program": "dft", "known_error": "In our tests on 21 metals, its reflectance near 633 nm missed the measured one by 4 percentage points in the median, but by 19 to 28 in copper, TiN and AuAl₂, and in an earlier test by 38 in VN."}, "notes": ["The spectrum is that of independent particles, without local fields or spin–orbit coupling. The free electrons' damping isn't calculated, but taken as 0.1 eV. The transitions between bands are smeared by 0.1 eV, and their lifetimes, which would smooth peaks and dips, are left out.", "A reflectance is a flat surface's at normal incidence, and the colour is that of its mirror reflection in daylight. They and ε are means over polarisations. The film is free-standing and has that mean ε, and the sunlight is AM1.5G. The sphere is far smaller than the wavelength, and a value for a range is a mean over photon energy.", "r²SCAN misplaces the f levels of La, so the transitions from or to them are unreliable.", "The lowest plasmon is taken as the first energy at which ε₁ rises through zero with an ε₂ under 2, or under 5 if that zero is sharp. The strongest peak of energy loss can lie far higher. Over 8 eV ε₁ often grazes zero, so the plasmon can be many eV wide, and another zero could have counted. Its energy hasn't been tested against measurement."], "structure": {"cell": {"a": 5.373, "c": 26.576}, "sites": [["La", "3a", 0, 0, 0], ["La", "6c", 0, 0, 0.1375], ["Rh", "18h", 0.1659, 0.8341, 0.2513], ["Pt", "3b", 0, 0, 0.5], ["Pt", "6c", 0, 0, 0.3327]], "relaxed_in": "r²SCAN", "starting_structure": "a calculated one from the Open Quantum Materials Database"}, "values": {"unscreened_plasma_energy_of_free_electrons_eV": 3.14, "least_unscreened_plasma_energy_over_polarisations_eV": 2.98, "polarisation_of_plasmon_and_onset": "none, as they are those of the mean ε", "lowest_plasmon_eV": 10.18, "interband_onset_eV": null, "reflectance_percent": {"450 nm": 57, "550 nm": 60, "633 nm": 63, "650 nm": 64}, "permittivity_at_633_nm": {"ε1": -7.4, "ε2": 28}, "interband_ε2": {"0.5 eV": 68, "0.75 eV": 68, "1 eV": 53, "1.25 eV": 48, "1.5 eV": 42, "2 eV": 26, "3 eV": 17, "5 eV": 8.3}, "plasmonic_quality_−ε1/ε2_at_633_nm": 0.27, "colour_CIELAB": {"L*": 82, "a*": 1, "b*": 3, "C*": 3}, "sunlight_absorbed_by_an_opaque_piece_percent": 36, "daylight_through_a_10_nm_film_percent": 18, "width_of_hyperbolic_range_eV": 0.0, "absorption_of_a_small_sphere_in_water_um2_per_um3": {"400 to 700 nm": 13, "700 to 1350 nm": 3.4}, "mean_interband_ε2_from_800_to_2500_nm": 55}, "ground_state": {"method": "r²SCAN", "program": "dft", "energy_above_hull_meV_per_atom": 0, "magnetic_order": "none"}, "notes_on_the_results": {"notes": ["The free electrons' plasma energy is 3.14 eV (3.2 across c and 3.0 along c). The mean ε₁ first rises through zero at 0.50 eV, but with an ε₂ of 76 that is too damped to count as a plasmon. The lowest zero that is sharp, or has little loss, is the plasmon at 10.18 eV.", "The mean ε₂ of the transitions between bands is already over 1 at 0.3 eV, the lowest energy that is looked at, so no onset is given. A clear window, in which it stays under 1 just above the plasmon, is looked for only where the plasmon lies under 5 eV.", "At 633 nm, by axis, ε is −3.5 + 25i across c and −15 + 32i along c. Depending on the polarisation, it reflects 60% across c and 70% along c, a contrast of 10 points.", "The absorption of a small sphere of it in water has no strong, clear peak between 0.5 and 5 eV, but rises to 66 μm² per μm³ by 5 eV. The sphere's plasmon needs ε₁ near −3.5 and a small ε₂.", "From 0.83 eV to 1.37 eV, ε₁ is negative for one polarisation and positive for another. But to count as hyperbolic it has to be larger in size than ε₂ in both, and no such range is 0.05 eV wide. Within that stretch it comes nearest at 0.92 eV, where ε is −1.9 + 55i across c and 16 + 60i along c."]}, "run_times": {"this_property": ["r²SCAN single point with independent-particle optics (12 atoms, 256 k-points, 242 bands, k·p interpolation between the k-points): 3.2 min on 4 vCPUs (AMD EPYC)."]}}